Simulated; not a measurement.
{"formula": "Ba3SiSe5", "space_group": "Pnma", "property": "spin–orbit splittings at the band edges", "method": {"name": "r²SCAN with spin–orbit coupling", "program": "dft", "known_error": "In our tests on 11 semiconductors with no atom heavier than tellurium, r²SCAN's split-off energies were typically 5% under the measured ones (in Carrier and Wei, arXiv:cond-mat/0403409), while its gaps are usually too narrow, and its spin splittings have had only one test against measurement (Sakano et al., arXiv:1205.3005)."}, "notes": ["The bands, and so the gap, were made self-consistent with spin–orbit coupling, with no atom moved.", "The crystal has an inversion, which with time reversal keeps every level twofold, so no band's spins are split.", "Coordinates of k are in the reciprocal axes of the conventional cell.", "The remaining notes are on the crystal's structure and ground state.", "The gap in r²SCAN+rVV10 is typically 20 to 30% too narrow, by our tests."], "values": {"r²SCAN_gap_without_the_coupling_eV": 2.64, "r²SCAN_gap_with_the_coupling_eV": 2.55, "valence_top_at": "Γ", "conduction_bottom_at": "near k = (0, 0, 0.46)", "valence_spin_splitting_meV": 0, "valence_spin_splitting_coefficient_α_eV_Å": 0, "conduction_spin_splitting_meV": 0, "conduction_spin_splitting_coefficient_α_eV_Å": 0}, "measured": ["Measured: band gap 2.58 eV (orthorhombic)."], "structure": {"cell": {"a": 12.406, "b": 9.864, "c": 8.888}, "sites": [["Ba", "4c", 0.02, 0.25, 0.1125], ["Ba", "8d", 0.1819, 0.017, 0.5742], ["Si", "4c", 0.3996, 0.25, 0.8066], ["Se", "4c", 0.219, 0.25, 0.8482], ["Se", "4c", 0.2647, 0.25, 0.3157], ["Se", "4c", 0.498, 0.25, 0.0189], ["Se", "8d", 0.0558, 0.561, 0.1809]], "relaxed_in": "r²SCAN+rVV10", "starting_structure": "a calculated one from the Open Quantum Materials Database"}, "ground_state": {"method": "r²SCAN+rVV10", "program": "dft", "energy_above_hull_meV_per_atom": 0, "magnetic_order": "none"}, "notes_on_the_results": {"notes": ["Without the coupling, neither edge is a threefold level that lies clear of the other bands, so no split-off energy is given."]}, "run_times": {"this_property": ["r²SCAN single point (36 atoms, 12 k-points): 42 s on 4 vCPUs (Intel Xeon).", "r²SCAN single point (36 atoms, 36 k-points): 18 s on 16 vCPUs (AMD EPYC).", "r²SCAN single point with band energies, 3 runs (36 atoms, 12 k-points): from 10 s (bands at 8 k-points) to 51 s (bands at 48 k-points) on 16 vCPUs (AMD EPYC), summing to 80 s.", "r²SCAN+SOC single point with band energies (36 atoms, 12 k-points, with a search for the band edges over many further k-points): 1.7 min on 16 vCPUs (AMD EPYC).", "Together these used 56 vCPU-minutes."]}}